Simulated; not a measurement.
{"formula": "NaLiS", "space_group": "P4/nmm", "property": "quasiparticle band gap", "method": {"name": "G₀W₀ from r²SCAN, without phonons or spin–orbit coupling", "program": "dft", "known_error": "In our tests on 44 semiconductors without heavy atoms, none an oxide, G₀W₀ from r²SCAN missed the measured band gap by 0.15 eV on average, and was more often too wide."}, "notes": ["Excitons absorb light below this gap: by some tens of meV in a covalent semiconductor, by up to several tenths of an eV in an oxide, and by 1 to 4 eV where molecular ions or separate groups, such as NO₂⁻ or VO₄³⁻, hold them.", "The DFT code gives the quasiparticle levels, and our own scripts extrapolate them in plane waves and k-points and interpolate them onto a denser mesh of k-points.", "Coordinates of k are in the reciprocal axes of the conventional cell."], "caution": "Some of these results are doubtful; see the notes after them.", "structure": {"origin_choice": 2, "cell": {"a": 4.011, "c": 6.495}, "sites": [["Na", "2c", 0.25, 0.25, 0.3509], ["Li", "2a", 0.75, 0.25, 0], ["S", "2c", 0.25, 0.25, 0.783]], "relaxed_in": "r²SCAN", "starting_structure": "a calculated one from the Materials Project"}, "values": {"band_gap_eV": 5.35, "gap_type": "direct, or nearly so", "valence_top_at": "Γ", "conduction_bottom_at": "Γ", "least_direct_gap_eV": 5.35, "numerical_error_eV": 0.06, "quasiparticle_weight_at_valence_top": 0.78, "quasiparticle_weight_at_conduction_bottom": 0.83, "gap_between_the_same_states_in_r²SCAN_eV": 3.88, "gap_between_the_same_states_with_bare_exchange_eV": 10.4}, "ground_state": {"method": "r²SCAN", "program": "dft", "energy_above_hull_meV_per_atom": 0, "band_gap_eV": 3.88, "magnetic_order": "none"}, "notes_on_the_results": {"notes": ["Other k-points, in another valley or along a flat band, lie so near an edge in energy that whether the gap is direct is too close to tell. Taken at face value, the valence band is 0.03 eV lower at a point near k = (0.2, 0, 0) than at Γ.", "On 64 k-points, with the screening and the empty bands cut off at 100 eV, G₀W₀'s gap is an unconverged 5.14 eV. Extrapolating the mesh, from 32 and 64 points, changes that by 0.00 eV. Extrapolating the basis, by runs with harder PAW files and cutoffs of up to 400 eV on a coarser mesh, and by a remainder that is fitted to higher cutoffs in small cells, changes it by +0.22 eV. The numerical error is about ±0.06 eV, mostly from the basis."]}, "run_times": {"this_property": ["G₀W₀@r²SCAN quasiparticle energies with their ground state, 6 runs (6 atoms): from 3 s (4 k-points, 255 bands, 100 eV screening cutoff) to 51 s (4 k-points, 1,916 bands, 400 eV screening cutoff) on 4 vCPUs (AMD EPYC), summing to 84 s.", "r²SCAN single point with band energies (6 atoms, 96 k-points, bands at 11 k-points): 3 s on 4 vCPUs (Intel Xeon 6975P-C).", "Together these used 5.8 vCPU-minutes."]}}